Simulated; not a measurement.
{"formula": "Na3PtH4", "space_group": "Cmcm", "property": "optical response and colour of a metal", "method": {"name": "r²SCAN", "program": "dft", "known_error": "In our tests on 21 metals, its reflectance near 633 nm missed the measured one by 4 percentage points in the median, but by 19 to 28 in copper, TiN and AuAl₂, and in an earlier test by 38 in VN."}, "notes": ["The spectrum is that of independent particles, without local fields or spin–orbit coupling. The free electrons' damping isn't calculated, but taken as 0.1 eV. The transitions between bands are smeared by 0.1 eV, and their lifetimes, which would smooth peaks and dips, are left out.", "The lowest plasmon is taken as the first energy at which ε₁ rises through zero with an ε₂ under 2, or under 5 if that zero is sharp. The strongest peak of energy loss can lie far higher."], "values": {"unscreened_plasma_energy_of_free_electrons_eV": 3.11, "least_unscreened_plasma_energy_over_polarisations_eV": 1.39, "polarisation_of_plasmon_and_onset": "along a", "lowest_plasmon_eV": 3.25, "interband_onset_eV": null, "width_of_clear_window_above_plasmon_eV": 2.84, "reflectance_percent": {"450 nm": 36, "550 nm": 37, "633 nm": 38, "650 nm": 39}, "permittivity_at_633_nm": {"ε1": -0.22, "ε2": 1.5}, "interband_ε2": {"0.5 eV": 5.8, "0.75 eV": 2.9, "1 eV": 1.7, "1.25 eV": 1.5, "1.5 eV": 1.8, "2 eV": 1.1, "3 eV": 1.4, "5 eV": 1.8}, "plasmonic_quality_−ε1/ε2_at_633_nm": 0.15, "colour_CIELAB": {"L*": 67, "a*": 0, "b*": 2, "C*": 2}, "sunlight_absorbed_by_an_opaque_piece_percent": 61, "daylight_through_a_10_nm_film_percent": 78, "width_of_hyperbolic_range_eV": 2.2, "absorption_of_a_small_sphere_in_water_um2_per_um3": {"400 to 700 nm": 35, "700 to 1350 nm": 5.0}, "mean_interband_ε2_from_800_to_2500_nm": 2.4}, "structure": {"cell": {"a": 4.85, "b": 9.711, "c": 9.616}, "sites": [["Na", "4c", 0, 0.0229, 0.25], ["Na", "8f", 0, 0.3247, 0.0813], ["Pt", "4c", 0, 0.6985, 0.25], ["H", "8f", 0, 0.183, 0.6264], ["H", "8f", 0, 0.4255, 0.6332]], "relaxed_in": "r²SCAN", "starting_structure": "a guess, made by putting other elements into another crystal's structure, and relaxing or resizing it with learned potentials"}, "ground_state": {"method": "r²SCAN", "program": "dft", "energy_above_hull_meV_per_atom": 5, "magnetic_order": "none"}, "notes_on_the_results": {"notes": ["A reflectance is a flat surface's at normal incidence, and the colour is that of its mirror reflection in daylight. They and ε are means over polarisations. The film is free-standing, and the sunlight is AM1.5G. The sphere is far smaller than the wavelength, and a value for a range is a mean over photon energy.", "The crystal is so anisotropic that the film is calculated from the whole tensor of ε, and not from its mean. The film's value is the daylight that passes through flat grains which are much wider than the wavelength, averaged over all their orientations, for unpolarised light that falls face on. A single crystal 10 nm thick would pass 58 to 89%, depending on its orientation. A film whose grains are far smaller than its thickness would pass 76%, by Bruggeman's effective medium. We haven't tested either model of the grains against a measured film, and grains of a size between them can give a value outside both.", "The free electrons' plasma energy is 3.11 eV (4.9 along a, 1.7 along b and 1.4 along c). The plasmon is given for light polarised along a, where the crystal conducts best. With the transitions between bands, the lowest plasmon lies at 3.25 eV, where that polarisation's ε₁ rises through zero and ε₂, with the free electrons' part, is 0.30. By axis, the lowest plasmons are: 3.25 eV along a, 0.79 eV along b and none under 8 eV (a zero at 0.64 eV is too damped) along c.", "Up to 8 eV, the mean ε₂ of the transitions between bands has local peaks of 2.3 at 1.7 eV, 1.7 at 3.3 eV and 5.1 at 5.9 eV. For light polarised along a, the ε₂ of the transitions between bands is already over 1 at 0.3 eV, the lowest energy that is looked at, so no onset is given. But it falls under 1 higher up. Counting only energies below 5 eV, it stays there longest from 1.52 eV, and that stretch ends at 6.09 eV. It stays under 1 from the plasmon up to 6.09 eV, which is a clear window of 2.84 eV.", "At 633 nm, by axis, ε is −5.4 + 0.81i along a, 3.5 + 1.1i along b and 1.2 + 2.5i along c. Depending on the polarisation, it reflects 90% along a, 10% along b and 14% along c, a contrast of 79 points by the unrounded values.", "Between 0.5 and 5 eV, a small sphere of it in water absorbs with its most prominent peak at 2.21 eV, where its cross-section for each volume is 186 μm² per μm³ and ε is −3.5 + 0.43i for the polarisation that absorbs most. The sphere's plasmon needs ε₁ near −3.5 and a small ε₂.", "From 0.89 eV to 3.09 eV the crystal is hyperbolic: ε₁ is negative for one polarisation and positive for another, and in both larger in size than ε₂. The loss matters least at 2.16 eV, where ε is −3.8 + 0.46i along a, 4.1 + 0.78i along b and 2.2 + 1.6i along c. Its lower end is set by the positive ε₁, and just beyond it ε is 0.88 + 0.92i along b. Its upper end is set by the negative ε₁, and just beyond it ε is −0.29 + 0.30i along a."]}, "run_times": {"this_property": ["r²SCAN single point with independent-particle optics (16 atoms, 320 k-points, 160-point k-mesh for the optics, 130 bands, k·p interpolation between the k-points): 25 s on 16 vCPUs (AMD EPYC)."]}}